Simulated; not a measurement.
{"step": "Si–F + H₂O → Si–OH + HF", "site": "a dangling bond on Si, backed by three C", "place": "0.8 Å into the 4H-SiC from interface 1, the Si face, (0001), of 4H-SiC under SiO₂", "stack": "SiO₂ on the polar faces of 4H-SiC", "series": ["water at one passivated site (at H183, a dangling bond on Si, backed by three C) in a stack of SiO₂ on the polar faces of 4H-SiC, by the passivant", "the step X–F + H₂O → X–OH + HF (X is the site's own atom), at the dangling bonds in a stack of SiO₂ on the polar faces of 4H-SiC"], "model": "The clean cell has 282 atoms and is 11.1 × 11.1 Å in the plane. It repeats 15 Å of 4H-SiC and 11 Å of amorphous SiO₂, with no vacuum. In the plane the 4H-SiC has r²SCAN's lattice constant (a = 3.078 Å). The film is one small, fully bonded network of about 2.2 g/cm³, which stands in for the glass. Interface 1 has 11 Si–O bonds to the film, with one C adatom on three Si. Interface 2 has eight C–Si and three C–O bonds to the film. The cell is one of 48 networks that were annealed by switching bonds under a model of springs, with eight H atoms on chosen sorts of site. The learned potential PET-MAD relaxed the lowest, and r²SCAN chose among eight for a low energy, a clean gap, a small field in the channel and a usual density. The cell was aged until 47 anneals and pushes with PET-MAD proposed nothing that r²SCAN put 0.01 eV lower. r²SCAN then relaxed its atoms and its period. A real interface has many local structures, and this is only one.", "method": "Plane-wave PAW DFT in our DFT code, with waves that fade out about a cutoff of 510 eV and end at 561, the one k-point (¼, ¼, ¼) and 0.01 eV of Gaussian smearing. A model of springs sketched routes for this step, with its possible partners and the sides from which they meet. A learned potential followed those, and proposed 2 routes. The meta-GGA r²SCAN took a single point at each one's top, and relaxed the ends of each, with all atoms free in a fixed lattice. It ran a climbing-image nudged elastic band of five inner images on 1 of them. The screened hybrid HSE06 then relaxed that route's ends and band again. The values in the double range-separated hybrid HISS are single points on HSE06's structures. The values in r²SCAN+rVV10 and the GGA RPBE are single points on r²SCAN's structures. The periodic images of each stage's fitted dipole are removed by this study's own model of layered dielectrics. Every functional's start, top and end were solved with a search for lower electronic states. This is one step at one site of one model, and another mechanism can be lower. The energies have no vibrations, tunnelling or temperature.", "known_errors": "Against 10 measured activation energies of H₂'s reaction with dangling bonds and of the H's loss, with zero-point terms, HSE06 was 0.35 eV off on average (16% of their size). That missed our marks, but beat predicting no change between like cases. The others' mean misses were: HISS 0.36 eV (17%), r²SCAN 0.39 eV (18%). At the Si and Ge of a channel, its barriers counted from H₂ in the gas were on average 0.33 eV too low (21%), and its energies to free an H atom 0.48 eV too high (18%). Some of the measured barriers count from H₂ dissolved in the oxide, which could move that first error by 0.1 eV (6%) either way. Those are all in Si, SiGe, SiC or SiO₂, and no other material's, passivant's or step's energy was checked. In 162 cases drawn at random, a wider search from another seed found a top over 0.1 eV lower in r²SCAN for 11, by up to 1.05 eV (65% of its barrier). In 124 cases, VASP's r²SCAN barrier on the same structures differed by 0.01 eV on average (0.9%). A site alone was relaxed once from the clean stack's structure, with no search for lower forms. ", "notes": ["In HSE06 the step between the relaxed ends differs from its name, as Si211–O284 also breaks.", "The two paths differ in whether Si211–O284 changes, so some of the functionals' spread may come from that."], "conventions": "The reaction energy is the end's less the start's. Each is this route's own local minimum, with the reactants or the products side by side, and their lowest form can lie well under it. Atoms keep their numbers in the clean stack, but for added ones and the site's own H, which follow those, and z runs across the layers. Each near atom is given in one periodic image, so a bond may cross the cell's edge. An IAO charge is an atom's charge in our DFT code's intrinsic atomic orbitals.", "bonds_in_HSE06": {"broken": ["Si171–F283", "Si211–O284", "O284–H286"], "formed": ["Si171–O284", "F283–H286"]}, "barrier_eV": {"HSE06": 2.67, "HISS": 2.83, "r²SCAN": 2.65, "r²SCAN+rVV10": 2.61, "RPBE": 2.55}, "reverse_barrier_eV": {"HSE06": 2.27, "HISS": 2.4, "r²SCAN": 2.22, "r²SCAN+rVV10": 2.18, "RPBE": 2.2}, "reaction_energy_eV": {"HSE06": 0.39, "HISS": 0.43, "r²SCAN": 0.43, "r²SCAN+rVV10": 0.43, "RPBE": 0.35}, "eV over the neutral passivated site alone and H₂O in the gas": {"start": {"HSE06": -0.1, "HISS": -0.18, "r²SCAN": -0.32, "r²SCAN+rVV10": -0.55, "RPBE": 0.36}, "top": {"HSE06": 2.57, "HISS": 2.65, "r²SCAN": 2.33, "r²SCAN+rVV10": 2.06, "RPBE": 2.91}, "end": {"HSE06": 0.29, "HISS": 0.25, "r²SCAN": 0.11, "r²SCAN+rVV10": -0.12, "RPBE": 0.71}}, "agreement_of_the_functionals": {"spread_of_the_barrier": "0.28 eV, or 10% of HSE06's barrier", "all_give_the_reaction_energy_one_sign": true}, "paths": {"HSE06": {"distance_along_it_angstrom": [0.0, 2.19, 3.83, 5.88, 8.62, 10.37, 12.68], "uncorrected_energy_eV": [0.0, 0.2, 1.22, 2.67, 1.0, 0.77, 0.39], "lengths_angstrom": {"Si171–F283": [1.6, 1.59, 1.63, 2.2, 3.91, 4.17, 3.75], "Si171–O284": [3.64, 3.14, 3.03, 1.84, 1.61, 1.61, 1.62], "Si211–O284": [2.12, 3.07, 3.01, 2.78, 2.86, 2.88, 3.2], "F283–H286": [1.8, 2.23, 1.79, 1.04, 0.95, 0.93, 0.95], "O284–H286": [0.97, 0.98, 2.75, 2.56, 2.3, 2.95, 3.27]}}, "r²SCAN": {"distance_along_it_angstrom": [0.0, 0.37, 2.71, 5.03, 7.84, 9.77, 12.16], "uncorrected_energy_eV": [0.0, 0.0, 1.12, 2.65, 0.96, 0.78, 0.43], "lengths_angstrom": {"Si171–F283": [1.59, 1.59, 1.62, 2.23, 3.97, 4.21, 3.73], "Si171–O284": [3.5, 3.53, 3.05, 1.86, 1.62, 1.62, 1.62], "F283–H286": [2.19, 2.04, 1.87, 1.05, 0.95, 0.94, 0.96], "O284–H286": [0.97, 0.97, 2.47, 2.58, 2.18, 2.93, 3.25]}}}, "hydrogen's_vibrations_in_r²SCAN": {"moving_atoms_with_all_others_held": ["H286"], "harmonic_modes_per_cm": {"start": [501, 1145, 3639], "top": [1063, 1252, 1860], "end": [692, 879, 3182]}, "note": "The top's unstable mode needs atoms that are held here, so it isn't among these, and the top's zero-point term keeps a mode too many.", "zero_point_energy_to_add_eV": {"barrier": {"H": -0.069, "D": -0.049}, "reverse_barrier": {"H": -0.036, "D": -0.025}, "reaction_energy": {"H": -0.033, "D": -0.023}}}, "rates": {"about": "Estimates as (kT/h) exp(−barrier/kT), with any zero-point term above, and with no entropy or tunnelling. They are for atoms that already lie as at that end, so the supply of a reactant isn't in them. A barrier under 0.15 eV has none, nor has a path with no top between its ends, or an end that is held or that lies over a dip. The isotope ratio is from the harmonic partition functions of the modes above. An error of 0.1 eV is a factor of 18 at 125 °C, and of 6 at 400 °C.", "forward at 125 °C": {"log10_per_second": {"HSE06": -20.0, "HISS": -22.0, "r²SCAN": -19.8, "r²SCAN+rVV10": -19.2, "RPBE": -18.5}, "spread_in_decades": 3.5, "rate_over_that_with_D_for_every_moving_H": 2.0}, "forward at 400 °C": {"log10_per_second": {"HSE06": -6.3, "HISS": -7.5, "r²SCAN": -6.2, "r²SCAN+rVV10": -5.9, "RPBE": -5.4}, "spread_in_decades": 2.1, "rate_over_that_with_D_for_every_moving_H": 1.5}, "reverse at 125 °C": {"log10_per_second": {"HSE06": -15.4, "HISS": -17.0, "r²SCAN": -14.7, "r²SCAN+rVV10": -14.2, "RPBE": -14.5}, "spread_in_decades": 2.8, "rate_over_that_with_D_for_every_moving_H": 1.5}, "reverse at 400 °C": {"log10_per_second": {"HSE06": -3.6, "HISS": -4.6, "r²SCAN": -3.2, "r²SCAN+rVV10": -2.9, "RPBE": -3.1}, "spread_in_decades": 1.7, "rate_over_that_with_D_for_every_moving_H": 1.3}}, "electrons_in_HSE06": {"gap of 4H-SiC, eV": 3.13, "start": {"iao_charges": {"F283": -0.52, "O284": -0.69, "H285": 0.41, "H286": 0.41, "Si171": 1.33}}, "top": {"iao_charges": {"F283": -0.47, "O284": -0.78, "H285": 0.4, "H286": 0.42, "Si171": 1.25}}, "end": {"iao_charges": {"F283": -0.49, "O284": -0.82, "H285": 0.4, "H286": 0.46, "Si171": 1.27}}}, "ends_in_HSE06": {"start": [{"atom": "F283", "bonds_angstrom": {"Si171": 1.598}}, {"atom": "O284", "bonds_angstrom": {"H285": 0.961, "H286": 0.965, "Si211": 2.12}, "bond_angles_degrees": [106.3, 112.2, 115.3]}, {"atom": "H285", "bonds_angstrom": {"O284": 0.961}}, {"atom": "H286", "bonds_angstrom": {"O284": 0.965}}, {"atom": "Si171", "bonds_angstrom": {"F283": 1.598, "C156": 1.854, "C153": 1.866, "C155": 1.874}, "bond_angles_degrees": [99.7, 100.0, 110.8, 113.2, 115.7, 116.4]}], "end": [{"atom": "F283", "bonds_angstrom": {"H286": 0.952}}, {"atom": "O284", "bonds_angstrom": {"H285": 0.966, "Si171": 1.62}, "bond_angles_degrees": [121.6]}, {"atom": "H285", "bonds_angstrom": {"O284": 0.966}}, {"atom": "H286", "bonds_angstrom": {"F283": 0.952}}, {"atom": "Si171", "bonds_angstrom": {"O284": 1.62, "C156": 1.87, "C153": 1.88, "C155": 1.909}, "bond_angles_degrees": [99.9, 103.2, 108.0, 111.1, 114.3, 120.1]}]}, "near_atoms_in_HSE06_angstrom": {"start": {"H286": [0.38, -1.53, 0.68], "F283": [1.52, -0.72, -0.46], "O277": [-1.2, -0.15, -0.35], "H285": [0.07, -2.37, 1.93], "Si179": [-1.14, -0.26, -1.98], "O225": [1.04, 2.16, -0.29], "O284": [0.54, -2.39, 1.09], "Si171": [1.78, -0.97, -2.02], "Si172": [0.98, 1.98, -1.93], "C153": [0.08, -1.54, -2.53], "C156": [2.25, 0.74, -2.55], "O264": [2.91, -1.33, 1.41], "Si220": [3.48, 0.17, 1.31], "O247": [-1.76, -1.62, 2.93], "O241": [3.71, 0.86, -0.17], "Si207": [-2.32, -0.1, 3.13], "H182": [-2.04, -3.63, 0.4], "Si211": [2.58, -2.92, 1.33], "Si174": [3.93, 1.15, -1.78], "C155": [3.13, -2.2, -2.46], "Si138": [0.1, -1.51, -4.43], "O281": [1.9, -3.56, 2.67], "O226": [2.38, -3.6, -0.17], "Si141": [2.26, 0.74, -4.42], "Si168": [2.6, -3.87, -1.76], "Si203": [-2.08, -3.03, 3.72], "O244": [-2.05, -4.29, 2.71], "Si140": [3.12, -2.22, -4.37]}, "top, those over 0.1 Å from the start": {"H286": [0.0, 0.0, 0.0], "F283": [1.03, -0.07, 0.03], "H285": [0.62, -1.94, 0.27], "Si179": [-1.21, -0.22, -2.05], "O225": [0.93, 2.28, -0.28], "O284": [0.93, -2.32, -0.55], "Si171": [1.62, -1.15, -1.79], "C153": [-0.01, -1.48, -2.6], "C156": [2.18, 0.65, -2.4], "O264": [2.87, -1.39, 1.14], "Si211": [2.91, -3.01, 1.26], "C155": [3.11, -2.23, -2.36], "O281": [1.95, -3.5, 2.48], "O226": [2.8, -3.9, -0.09], "Si141": [2.22, 0.7, -4.32], "Si168": [2.67, -3.94, -1.73], "Si203": [-1.99, -3.01, 3.67]}, "end, those over 0.1 Å from the start": {"H286": [-0.66, -1.87, 1.77], "F283": [-0.01, -2.19, 1.15], "H285": [0.85, -1.1, 0.17], "O284": [1.5, -0.61, -0.35], "Si171": [1.76, -0.95, -1.92], "O264": [2.98, -1.4, 1.45], "Si211": [2.81, -2.99, 1.33], "O281": [1.94, -3.55, 2.57]}}, "run_times": ["r²SCAN relaxation in our DFT code (282 atoms): 48 s on 16 vCPUs (AMD EPYC).", "r²SCAN single point with a search for lower states in our DFT code, 5 runs (282 to 285 atoms): 100 to 238 s each on 16 vCPUs (AMD EPYC, Intel Xeon).", "sketches of the reaction's routes from a model of springs: 6 s on 2 vCPUs (AMD EPYC).", "searches for saddles and their ends with a learned potential, and not DFT (285 atoms): 29 s on one shared H100.", "r²SCAN single point in our DFT code, 2 runs (285 atoms): 52 to 96 s each on 16 vCPUs (Intel Xeon, Intel Xeon 6975P-C).", "r²SCAN relaxation of a reaction's end in our DFT code, 5 runs (282 to 285 atoms): 82 to 235 s each on 16 vCPUs (AMD EPYC, Intel Xeon).", "r²SCAN elastic band in our DFT code (285 atoms): 2,318 s on 16 vCPUs (Intel Xeon 6975P-C).", "HSE06 relaxation in our DFT code (282 atoms): 221 s on 16 vCPUs (AMD EPYC).", "HSE06 single point with a search for lower states in our DFT code (282 atoms): 29 s on one H200.", "HSE06 relaxation of a reaction's end in our DFT code, 2 runs (285 atoms): 490 to 754 s each on 16 vCPUs (Intel Xeon).", "HSE06 elastic band in our DFT code (285 atoms): 4,471 s on 32 vCPUs (AMD EPYC 9755).", "HSE06 single point with a search for lower states in our DFT code, 4 runs (282 to 285 atoms): 31 s each on one H100.", "HSE06 relaxation of a reaction's end in our DFT code (282 atoms): 15 s on one H100.", "HISS single point with a search for lower states in our DFT code, 4 runs (282 to 285 atoms): 45 to 47 s each on one H100.", "HISS single point with a search for lower states in our DFT code (282 atoms): 53 s on one H200.", "RPBE single point with a search for lower states in our DFT code, 5 runs (282 to 285 atoms): 92 to 213 s each on 16 vCPUs (AMD EPYC, Intel Xeon, Intel Xeon 6975P-C).", "r²SCAN+rVV10 single point with a search for lower states in our DFT code, 5 runs (282 to 285 atoms): 80 to 216 s each on 16 vCPUs (AMD EPYC, AMD EPYC 9755, Intel Xeon, Intel Xeon 6975P-C).", "r²SCAN displacements of hydrogen in our DFT code, 3 runs (285 atoms): 179 to 389 s each on 16 vCPUs (Intel Xeon, Intel Xeon 6975P-C)."]}